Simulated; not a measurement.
{"material": "amorphous B₀.₆Si₀.₄O₁.₀₃N₀.₄₄ on 4H-SiC", "family": "amorphous insulators on GaN and silicon carbide", "design": {"channel": "4H-SiC", "host": "B", "guest": "Si", "share": 0.4, "nitrogen": 0.3}, "what": "one cell of amorphous B₀.₆Si₀.₄O₁.₀₃N₀.₄₄", "formula": "B31N23O54Si21", "method": "Quenched from the melt with the learned potential PET-MAD, which also gave the vibrations, and relaxed with its cell in r²SCAN (our DFT code). The gap with vibrations is from one snapshot, so its difference from the gap at rest is noisy. A gap is at Γ. It passes over one filled level for every 20 anions, and up to as many empty ones that are spread over fewer than ten atoms. The optical permittivity is from r²SCAN in VASP.", "check_against_measurements": {"summary": "Barriers for holes were compared with 18 photoemission values from three groups, mostly of simple oxides on GaN. A change of insulator within one group's values was 0.63 eV off, against 1.03 eV for predicting no change, but among the metal oxides alone it was hardly better than predicting no change. Barriers for electrons failed the same check (1.6 eV off, no better than no change), and oxynitrides, the interface's own dipole and the other properties are unchecked.", "properties": {"barrier for holes": {"bar": "missed, with an error in a change of 0.63 eV, where 0.5 was allowed and predicting no change gives 1.03", "least_change_taken_as_resolved": "0.65 eV"}}, "failed": {"barrier for electrons": "an error in a change of 1.63 eV, against a bar of 0.50 and 1.60 for predicting no change"}}, "known_limit": "Against 12 measured cases on GaN and SiC, ten of this method's conduction edges were within about 0.8 eV, as often high as low. MgO's was about 3 eV too low, and that of an oxide of Al and Ti 1.5 eV too high. So a change in the barrier for electrons between insulators was no better than predicting none.", "caveats": ["By our own rule, a cell is partly crystallised if its cations' strongest Bragg peak is over half a perfect crystal's. Glassy ones have 0.15 to 0.4 of it, and some lie between.", "The hybrid's gaps of these glasses can miss those of real films by about 2 eV either way. Silica's is 9.9 eV against a measured 8.9 (Afanas'ev and Stesmans, 2000), and MgO's barriers on GaN are 2.3 eV for holes and 0.1 for electrons, against a measured 1.2 and 2.8 (Supardan and colleagues, 2019)."], "quench_ps": 13.8, "partly_crystallised": false, "density_g_cm3": 2.025, "optical_permittivity_zz": 2.377, "gap_ev": {"r2scan": 5.282, "hse06": 6.235, "dielectric_dependent_pbe0": 8.549, "dielectric_dependent_pbe0_with_vibrations": 8.239}, "cations": {"B": {"anions_around": 2.935, "median_bond_angstrom": 1.377}, "Si": {"anions_around": 4.0, "median_bond_angstrom": 1.642}}, "largest_force_left_ev_angstrom": 0.02, "structure_from_learned_potential": {"lattice_angstrom": [[11.956, 0.0, 0.0], [0.0, 11.956, 0.0], [0.0, 0.0, 11.956]], "sites_fractional": [["O", 0.3983, 0.1045, 0.3859], ["O", 0.0701, 0.5744, 0.429], ["B", 0.0969, 0.3983, 0.918], ["N", 0.9289, 0.6254, 0.8783], ["O", 0.6436, 0.7159, 0.1131], ["B", 0.3779, 0.5068, 0.123], ["O", 0.1794, 0.2162, 0.4999], ["O", 0.2054, 0.3532, 0.8981], ["O", 0.9243, 0.9801, 0.7411], ["B", 0.4367, 0.8269, 0.2351], ["O", 0.5071, 0.9979, 0.9873], ["B", 0.9917, 0.0427, 0.6735], ["O", 0.676, 0.1458, 0.7382], ["B", 0.157, 0.8305, 0.4621], ["O", 0.6582, 0.7838, 0.9289], ["B", 0.882, 0.7262, 0.8605], ["O", 0.9058, 0.3243, 0.5815], ["Si", 0.2614, 0.6169, 0.7052], ["B", 0.4279, 0.9478, 0.0491], ["O", 0.8292, 0.2698, 0.0061], ["B", 0.5716, 0.8744, 0.6826], ["B", 0.5798, 0.5811, 0.5261], ["B", 0.6621, 0.8033, 0.0409], ["B", 0.8929, 0.5805, 0.6086], ["O", 0.7719, 0.5289, 0.3835], ["N", 0.1144, 0.0472, 0.0464], ["B", 0.7722, 0.3702, 0.0251], ["N", 0.3508, 0.7253, 0.6916], ["N", 0.1042, 0.5386, 0.2273], ["Si", 0.0813, 0.5812, 0.0909], ["B", 0.1656, 0.2958, 0.5807], ["N", 0.5721, 0.4731, 0.4707], ["O", 0.8171, 0.1761, 0.2638], ["N", 0.272, 0.8658, 0.5024], ["O", 0.3782, 0.2301, 0.2483], ["N", 0.5455, 0.9951, 0.7174], ["O", 0.9466, 0.6113, 0.0802], ["O", 0.5957, 0.2941, 0.8706], ["Si", 0.6534, 0.4678, 0.35], ["B", 0.0489, 0.5982, 0.3126], ["Si", 0.2023, 0.0194, 0.7744], ["Si", 0.6592, 0.2787, 0.7522], ["O", 0.5983, 0.1372, 0.3445], ["Si", 0.7149, 0.2108, 0.3491], ["O", 0.4525, 0.8735, 0.1311], ["Si", 0.1815, 0.5127, 0.4867], ["B", 0.366, 0.4101, 0.7038], ["N", 0.4925, 0.8253, 0.6077], ["O", 0.0498, 0.4458, 0.8134], ["O", 0.0054, 0.1744, 0.1931], ["N", 0.1606, 0.9295, 0.8796], ["O", 0.644, 0.1454, 0.0316], ["N", 0.3075, 0.4222, 0.16], ["O", 0.8232, 0.4951, 0.6416], ["B", 0.9127, 0.9246, 0.8389], ["Si", 0.1331, 0.1354, 0.1598], ["O", 0.7708, 0.1958, 0.4729], ["O", 0.187, 0.8278, 0.3454], ["O", 0.1471, 0.3314, 0.3044], ["O", 0.1392, 0.4026, 0.5492], ["O", 0.37, 0.3124, 0.7642], ["N", 0.6936, 0.9837, 0.865], ["Si", 0.6428, 0.0132, 0.9961], ["N", 0.8567, 0.45, 0.9889], ["Si", 0.5888, 0.2678, 0.0043], ["B", 0.0731, 0.977, 0.9597], ["Si", 0.3483, 0.2841, 0.1272], ["N", 0.2013, 0.1215, 0.2929], ["Si", 0.3471, 0.8507, 0.6185], ["Si", 0.0352, 0.5743, 0.7877], ["N", 0.2447, 0.1343, 0.8501], ["B", 0.4342, 0.9996, 0.7227], ["O", 0.9911, 0.599, 0.6622], ["O", 0.3044, 0.7858, 0.935], ["N", 0.3263, 0.9696, 0.7096], ["O", 0.3803, 0.8836, 0.316], ["N", 0.8677, 0.651, 0.5151], ["N", 0.167, 0.6869, 0.0658], ["O", 0.6856, 0.9127, 0.0789], ["Si", 0.1254, 0.2153, 0.3753], ["O", 0.1735, 0.2676, 0.689], ["B", 0.2396, 0.7257, 0.9994], ["B", 0.3247, 0.1469, 0.3084], ["B", 0.7048, 0.8545, 0.8428], ["B", 0.6434, 0.0461, 0.7765], ["O", 0.4835, 0.7267, 0.2601], ["N", 0.0574, 0.8027, 0.5124], ["O", 0.2636, 0.4935, 0.3804], ["O", 0.5875, 0.3321, 0.6519], ["B", 0.4597, 0.71, 0.6398], ["Si", 0.246, 0.27, 0.8041], ["O", 0.7833, 0.3316, 0.7418], ["B", 0.9051, 0.5593, 0.9874], ["O", 0.964, 0.9556, 0.9363], ["O", 0.6635, 0.3697, 0.0587], ["B", 0.8397, 0.3823, 0.6556], ["O", 0.9411, 0.107, 0.595], ["O", 0.3244, 0.5052, 0.75], ["O", 0.1064, 0.0399, 0.6823], ["B", 0.9312, 0.1834, 0.2815], ["Si", 0.513, 0.3642, 0.5433], ["O", 0.1551, 0.6411, 0.787], ["B", 0.2916, 0.8608, 0.3814], ["O", 0.6571, 0.8241, 0.734], ["N", 0.9815, 0.2012, 0.3912], ["Si", 0.2074, 0.4452, 0.2646], ["O", 0.9759, 0.6855, 0.3142], ["O", 0.6028, 0.5407, 0.2491], ["Si", 0.5475, 0.6404, 0.1733], ["O", 0.3937, 0.4066, 0.5924], ["B", 0.2619, 0.8954, 0.9415], ["O", 0.1043, 0.4832, 0.0042], ["Si", 0.2394, 0.096, 0.9885], ["O", 0.2249, 0.5995, 0.5757], ["B", 0.7668, 0.612, 0.4607], ["N", 0.4487, 0.5812, 0.0921], ["O", 0.6662, 0.6516, 0.5005], ["B", 0.4987, 0.1653, 0.3965], ["B", 0.9167, 0.3397, 0.9754], ["O", 0.4596, 0.2803, 0.0484], ["O", 0.5059, 0.6112, 0.6089], ["O", 0.4978, 0.2546, 0.4676], ["Si", 0.9013, 0.2059, 0.5129], ["O", 0.0197, 0.3097, 0.9525], ["N", 0.2423, 0.2019, 0.0824], ["N", 0.8384, 0.826, 0.8414], ["N", 0.3169, 0.9741, 0.0084], ["O", 0.6797, 0.3389, 0.3196], ["Si", 0.9833, 0.7063, 0.4533]]}, "structure_after_r2scan": {"lattice_angstrom": [[11.854, 0.347, 0.273], [0.347, 12.129, 0.236], [0.273, 0.236, 12.063]], "sites_fractional": [["O", 0.404, 0.1219, 0.393], ["O", 0.0833, 0.5789, 0.4255], ["B", 0.1025, 0.3881, 0.9345], ["N", 0.9173, 0.6395, 0.8762], ["O", 0.638, 0.7164, 0.1172], ["B", 0.3869, 0.4966, 0.129], ["O", 0.1702, 0.219, 0.5056], ["O", 0.2107, 0.344, 0.8972], ["O", 0.9113, 0.0109, 0.772], ["B", 0.4327, 0.8232, 0.2417], ["O", 0.497, 0.0271, 0.0525], ["B", 0.9806, 0.0534, 0.6904], ["O", 0.6671, 0.1359, 0.7301], ["B", 0.1592, 0.8294, 0.4663], ["O", 0.6538, 0.787, 0.935], ["B", 0.8765, 0.745, 0.8723], ["O", 0.914, 0.3251, 0.5665], ["Si", 0.2562, 0.6192, 0.6919], ["B", 0.4204, 0.949, 0.0622], ["O", 0.8211, 0.2736, 0.9607], ["B", 0.5699, 0.8759, 0.6911], ["B", 0.591, 0.5831, 0.5318], ["B", 0.6566, 0.8044, 0.0455], ["B", 0.8954, 0.5694, 0.6088], ["O", 0.7856, 0.5324, 0.3835], ["N", 0.1235, 0.0458, 0.055], ["B", 0.7655, 0.3737, 0.9929], ["N", 0.3485, 0.7198, 0.6889], ["N", 0.11, 0.54, 0.2262], ["Si", 0.0792, 0.548, 0.087], ["B", 0.1583, 0.2989, 0.5828], ["N", 0.5841, 0.4814, 0.474], ["O", 0.8262, 0.1766, 0.2682], ["N", 0.2714, 0.8654, 0.5082], ["O", 0.3932, 0.2121, 0.2281], ["N", 0.5326, 0.9957, 0.7202], ["O", 0.9447, 0.5833, 0.0707], ["O", 0.5944, 0.2912, 0.8559], ["Si", 0.669, 0.475, 0.3534], ["B", 0.0574, 0.6041, 0.3098], ["Si", 0.1941, 0.0172, 0.7796], ["Si", 0.6555, 0.2683, 0.7367], ["O", 0.6063, 0.151, 0.3505], ["Si", 0.7227, 0.2175, 0.3537], ["O", 0.4296, 0.8597, 0.1331], ["Si", 0.1966, 0.5133, 0.4813], ["B", 0.3532, 0.4112, 0.692], ["N", 0.4955, 0.8234, 0.6225], ["O", 0.0656, 0.479, 0.8579], ["O", 0.0157, 0.1815, 0.1941], ["N", 0.1586, 0.9299, 0.8906], ["O", 0.651, 0.1503, 0.0272], ["N", 0.315, 0.412, 0.1582], ["O", 0.8209, 0.4884, 0.6365], ["B", 0.9071, 0.944, 0.8649], ["Si", 0.1442, 0.1341, 0.1623], ["O", 0.7733, 0.1991, 0.4768], ["O", 0.1949, 0.8381, 0.3507], ["O", 0.151, 0.3327, 0.3112], ["O", 0.1543, 0.408, 0.5507], ["O", 0.3543, 0.3059, 0.7379], ["N", 0.6616, 0.9867, 0.8762], ["Si", 0.6301, 0.02, 0.0107], ["N", 0.8513, 0.4504, 0.9631], ["Si", 0.5921, 0.2699, 0.9897], ["B", 0.0735, 0.9811, 0.9752], ["Si", 0.3524, 0.2769, 0.1153], ["N", 0.2131, 0.1247, 0.2945], ["Si", 0.3459, 0.8489, 0.6225], ["Si", 0.0324, 0.5873, 0.7909], ["N", 0.239, 0.1308, 0.8439], ["B", 0.421, 0.9974, 0.7233], ["O", 0.9897, 0.5736, 0.6673], ["O", 0.2999, 0.7791, 0.9467], ["N", 0.3164, 0.9638, 0.7089], ["O", 0.3902, 0.889, 0.3256], ["N", 0.8769, 0.6439, 0.5159], ["N", 0.1586, 0.6387, 0.0199], ["O", 0.6792, 0.9094, 0.0814], ["Si", 0.1308, 0.2148, 0.3784], ["O", 0.1499, 0.2708, 0.6927], ["B", 0.231, 0.7038, 0.9821], ["B", 0.3361, 0.1471, 0.3047], ["B", 0.695, 0.8646, 0.8521], ["B", 0.6242, 0.0461, 0.7795], ["O", 0.4763, 0.7205, 0.268], ["N", 0.0595, 0.7953, 0.5143], ["O", 0.2744, 0.4863, 0.371], ["O", 0.5809, 0.3201, 0.6382], ["B", 0.4654, 0.7078, 0.6472], ["Si", 0.2348, 0.266, 0.7959], ["O", 0.7791, 0.3157, 0.7182], ["B", 0.8995, 0.5549, 0.9752], ["O", 0.9624, 0.9659, 0.9586], ["O", 0.6577, 0.3733, 0.0363], ["B", 0.8387, 0.3762, 0.6409], ["O", 0.934, 0.1086, 0.6025], ["O", 0.3057, 0.5012, 0.7443], ["O", 0.0962, 0.0396, 0.6934], ["B", 0.9398, 0.1839, 0.2836], ["Si", 0.5135, 0.3739, 0.5348], ["O", 0.1429, 0.6597, 0.7633], ["B", 0.2965, 0.8682, 0.3891], ["O", 0.662, 0.8343, 0.7421], ["N", 0.9872, 0.1954, 0.3909], ["Si", 0.2129, 0.4403, 0.2634], ["O", 0.9832, 0.6934, 0.3157], ["O", 0.6168, 0.544, 0.2512], ["Si", 0.5462, 0.6383, 0.1797], ["O", 0.3937, 0.4246, 0.5845], ["B", 0.2636, 0.8899, 0.9438], ["O", 0.1034, 0.4239, 0.0475], ["Si", 0.2448, 0.0929, 0.9831], ["O", 0.2365, 0.6022, 0.5612], ["B", 0.7779, 0.6116, 0.4608], ["N", 0.4518, 0.5762, 0.1071], ["O", 0.6745, 0.6531, 0.5018], ["B", 0.5009, 0.1835, 0.3954], ["B", 0.9125, 0.3392, 0.9442], ["O", 0.4597, 0.2839, 0.0295], ["O", 0.5177, 0.6098, 0.6197], ["O", 0.4895, 0.2807, 0.4492], ["Si", 0.904, 0.2044, 0.512], ["O", 0.0188, 0.3041, 0.9276], ["N", 0.2502, 0.1945, 0.0765], ["N", 0.8363, 0.8488, 0.8616], ["N", 0.3283, 0.9685, 0.9898], ["O", 0.6955, 0.3473, 0.324], ["Si", 0.9919, 0.7037, 0.4548]]}, "run_times": ["r²SCAN and HSE06 on the channel's crystal in our DFT code (8 atoms): 8 s on 16 vCPUs (Intel Xeon).", "melt, quench and vibrations of the glass with PET-MAD, 6 runs (129 atoms): 2,618 to 5,615 s each on 4 vCPUs (AMD EPYC).", "r²SCAN relaxation of the glass in our DFT code, 6 runs (129 atoms): 189 to 441 s each on 16 vCPUs (AMD EPYC, Intel Xeon).", "levels of the glass in our DFT code, once with HSE06 and twice with dielectric-dependent PBE0, 6 runs (129 atoms): 208 to 407 s each on 16 vCPUs (AMD EPYC).", "melt and quench of the insulator on the channel with PET-MAD, 10 runs (302 atoms): 709 to 1,896 s each on 16 vCPUs (AMD EPYC, Intel Xeon).", "r²SCAN relaxation of the stack in our DFT code, 10 runs (398 atoms): 198 to 577 s each on 16 vCPUs (AMD EPYC, Intel Xeon)."]}